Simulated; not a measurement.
{"formula": "Y6PtAs2Se3", "space_group": "C2/m", "property": "relaxed structure and formation energy", "method": {"name": "r²SCAN", "program": "dft", "known_error": "On compounds other than oxides and halides in our tests, it missed measured formation enthalpies by 0.06 eV per atom and volumes by 1.6% on average. Its competing phases and elements may have used any of our builds. Put on one zero, their energies agreed within 0.13 meV per atom in nine of ten, but about one magnetic run in fifty ended in another state."}, "notes": ["A learned potential took the relaxation's first steps, and DFT finished it. No distortion of lower symmetry was looked for, except any that an order of spins or orbitals brings, so the crystal may be unstable against one.", "The values with spin–orbit coupling rest on a further run, with no atom moved. All the others leave it out.", "The hull is built from a list of measured and predicted phases of these elements, in the same method. Most of those were relaxed by a learned potential and then loosely by DFT, which in a few left the potential's cell as it was.", "In our tests the cohesive energies of 22 transition metals missed by 0.4 eV per atom on average, and a compound carries its elements' errors in proportion.", "The states at the Fermi level are averaged over about 0.1 eV.", "A label such as Y1 counts that element's sites, in the structure's order.", "Our list of phases has no other structure of this formula, so none was compared."], "values": {"formation_energy_eV_per_atom": -1.863, "energy_above_hull_meV_per_atom": 30, "cohesive_energy_eV_per_atom": 5.51, "band_gap_eV": 0.0, "states_at_fermi_level_per_eV_per_atom": 0.48, "unenhanced_sommerfeld_coefficient_mJ_per_K2_per_mol_of_atoms": 1.13, "density_g_per_cm3": 6.3, "volume_Å3_per_atom": 24.48, "magnetic_order": "none", "formation_energy_with_spin_orbit_eV_per_atom": -1.862, "band_gap_with_spin_orbit_eV": 0.0, "states_at_fermi_level_with_spin_orbit_per_eV_per_atom": 0.52, "dimensions_of_bonding": 3, "is_polar": false, "nearest_neighbours_Å": {"Y–Pt": 2.81, "Y–As": 2.84, "Y–Se": 2.92}, "neighbours": {"Y1": "1 Pt at 2.86 Å, 2 As at 2.87 Å and 3 Se (1 at 2.92 and 2 at 2.96 Å)", "Y2": "3 As (2 at 2.84 and 1 at 2.86 Å) and 3 Se (2 at 2.93 and 1 at 2.97 Å) [YAs₃Se₃ octahedron]", "Y3": "2 Pt at 2.81 Å, 1 As at 2.90 Å and 3 Se (2 at 2.99 and 1 at 3.00 Å)", "Pt": "6 Y (4 at 2.81 and 2 at 2.86 Å) [octahedron]", "As": "6 Y at 2.84 to 2.90 Å", "Se1": "6 Y (2 at 2.97 and 4 at 2.99 Å)", "Se2": "6 Y at 2.92 to 3.00 Å"}, "shortest_distances_of_other_pairs_Å": {"Y–Y": 3.87}, "lowest_mixture_of_other_formulas": [{"formula": "Y2AsSe", "space_group": "R-3m", "share_of_atoms": 0.667, "formation_energy_eV_per_atom": -1.984, "structure_is_by_analogy": true}, {"formula": "Y6PtSe5", "space_group": "C2/m", "share_of_atoms": 0.2, "formation_energy_eV_per_atom": -1.953, "structure_is_from": "Alexandria"}, {"formula": "YPt", "space_group": "Pnma", "share_of_atoms": 0.133, "formation_energy_eV_per_atom": -1.351, "structure_is_from": "the Materials Project"}], "energy_above_that_mixture_meV_per_atom": 30}, "structure": {"cell": {"a": 18.011, "b": 4.067, "c": 8.256, "beta": 103.71}, "sites": [["Y", "4i", 0.1634, 0, 0.0878], ["Y", "4i", 0.1695, 0, 0.5755], ["Y", "4i", 0.4984, 0, 0.7646], ["Pt", "2a", 0, 0, 0], ["As", "4i", 0.3329, 0, 0.6658], ["Se", "2c", 0, 0, 0.5], ["Se", "4i", 0.3303, 0, 0.1687]], "relaxed_in": "r²SCAN", "before_relaxation": {"source": "a calculated one from the Alexandria database", "space_group": "C2/m", "cell": {"a": 18.021, "b": 4.081, "c": 8.283, "beta": 103.67}, "sites": [["Y", "4i", 0.1641, 0, 0.0887], ["Y", "4i", 0.1696, 0, 0.5765], ["Y", "4i", 0.4986, 0, 0.7614], ["Pt", "2a", 0, 0, 0], ["As", "4i", 0.3334, 0, 0.6659], ["Se", "2c", 0, 0, 0.5], ["Se", "4i", 0.3308, 0, 0.168]]}}, "notes_on_the_results": {"notes": ["Through its 2 As and 3 Se, Y1 shares edges with 8 Y, and corners with 9 Y (Y–As/Se–Y 85 to 179°). Through its 3 As and 3 Se, Y2 shares edges with 12 Y, and corners with 6 Y (Y–As/Se–Y 178 to 180°). Through its 1 As and 3 Se, Y3 shares edges with 5 Y, and corners with 10 Y (Y–As/Se–Y 85 to 180°). That count leaves out Pt.", "The formation energy is relative to hcp Y (ferromagnetic in r²SCAN, unlike the real metal; the moments lower that metal by about 40 meV per Y atom), fcc Pt, black As (not its usual form) and trigonal Se.", "No lower state came from starting with parallel or opposed spins. The first, coarse run had moments, which died in the relaxation."]}, "run_times": {"relaxation_and_ground_state": ["The learned potential PET-MAD, first guess at the structure, which DFT may not use (12 atoms): 9 s on 4 vCPUs (AMD EPYC).", "r²SCAN single point, 4 runs (12 atoms): from 14 s (135 k-points, light settings) to 20 s (150 k-points, light settings) on 4 vCPUs (AMD EPYC), summing to 73 s.", "r²SCAN single point, 9 runs: from 12 s (12 atoms, 135 k-points, spin-polarised, light settings) to 46 s (24 atoms, 72 k-points, spin-polarised, light settings) on 16 vCPUs (AMD EPYC), summing to 3.3 min.", "r²SCAN relaxation, 2 runs (12 atoms, 135 k-points, spin-polarised, 5 steps): 41 to 44 s each on 16 vCPUs (AMD EPYC).", "r²SCAN single point with band energies (12 atoms, 160 k-points, bands at 225 k-points): 19 s on 16 vCPUs (AMD EPYC).", "r²SCAN single point with density of states (12 atoms, 80 k-points, 640-point k-mesh for the density of states): 17 s on 16 vCPUs (AMD EPYC).", "r²SCAN+SOC single point with density of states (12 atoms, 80 k-points, 640-point k-mesh for the density of states): 51 s on 16 vCPUs (AMD EPYC).", "Together these used 1.7 vCPU-hours."]}}